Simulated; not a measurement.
{"formula": "CaYPd6", "space_group": "P-6m2", "property": "Bader charges", "method": {"name": "r²SCAN, with Bader's analysis of the density", "program": "our DFT code", "known_error": "In our tests on over 100 crystals, our DFT code's and VASP's mean charges of an element differed by 0.01 e in the median, and by about 0.3 e at most, in perchlorates, where our DFT code's match a calculation with all the electrons."}, "notes": ["A Bader charge is not an oxidation state: in a salt it's usually smaller, and in an alloy it also counts how the atoms share the space.", "Our own script averages the atoms' charges, and gives any maximum of the density on a bond between two like atoms of a non-metal or metalloid to those atoms.", "Electrons between the atoms, as in an electride, count as an atom's unless the density has a maximum there."], "values": {"mean_charges_e": {"Ca": 1.34, "Y": 1.74, "Pd": -0.51}, "mean_basin_volumes_Å3": {"Ca": 11.5, "Y": 13.5, "Pd": 18.9}}, "structure": {"cell": {"a": 5.854, "c": 4.663}, "sites": [["Ca", "1a", 0, 0, 0], ["Y", "1d", "1/3", "2/3", 0.5], ["Pd", "3j", 0.5051, 0.4949, 0], ["Pd", "3k", 0.8278, 0.1722, 0.5]], "relaxed_in": "r²SCAN", "starting_structure": "a calculated one from the Alexandria database"}, "ground_state": {"method": "r²SCAN", "program": "our DFT code", "energy_above_hull_meV_per_atom": 54, "magnetic_order": "none"}, "run_times": {"this_property": ["Our DFT code, r²SCAN single point with Bader charges (8 atoms, 891 k-points): 32 s on 4 vCPUs (Intel Xeon)."]}}